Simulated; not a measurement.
{"formula": "Cs2TeI6", "space_group": "Fm-3m", "property": "an insulator's quasiparticle gap, as photoemission measures it", "method": {"name": "G₀W₀, starting from the crystal as relaxed in r²SCAN+rVV10", "program": "dft", "settings": {"start": "HSE06"}, "as_run": ["G₀W₀ from HSE06, by the DFT code, on the structure that r²SCAN+rVV10 relaxed in the DFT code, with the screening's full dependence on frequency and without spin–orbit coupling or phonons."], "by_quantity": ["band gap, least direct gap: G₀W₀ from HSE06"], "in_general": "One step of many-body perturbation theory corrects a starting functional's band edges for screened exchange and correlation. Excitons, phonons and spin–orbit coupling, which usually lower absorption edges, are left out. Started from r²SCAN it averaged 0.1 eV above 24 simple solids' measured gaps, and started from HSE06 0.3, scattering by 0.2. From r²SCAN, shallow filled d levels left gaps too narrow, by 1.4 eV in CuCl and 0.5 in ZnO, probably partly because our basis is incomplete. The DFT code calculates the quasiparticle levels. Our own scripts extrapolate them in plane waves and k-points, interpolate the corrections onto the crystal's denser bands, and for heavy atoms may estimate spin–orbit coupling from its effect in r²SCAN."}, "notes": ["G₀W₀ from HSE06, by the DFT code, on the structure that r²SCAN+rVV10 relaxed in the DFT code, with the screening's full dependence on frequency and without spin–orbit coupling or phonons."], "caution": "Some of these results are doubtful; see the notes after them.", "values": {"band_gap_by_G₀W₀_from_HSE06_in_eV": 2.33, "least_direct_gap_by_G₀W₀_from_HSE06_in_eV": 2.91, "excess_of_the_least_direct_gap_over_the_band_gap_by_G₀W₀_from_HSE06_in_eV": 0.57}, "structure": {"cell": {"a": 11.683}, "sites": [["Cs", "8c", 0.25, 0.25, 0.25], ["Te", "4a", 0, 0, 0], ["I", "24e", 0.252, 0, 0]], "relaxed_in": "r²SCAN+rVV10", "starting_structure": "a calculated one from the Materials Project"}, "notes_on_the_results": {"notes": ["Band gap by G₀W₀: 2.33 eV, indirect, from W to L. The least direct gap is 2.91 eV, at L. In r²SCAN+rVV10 the valence-band top lies elsewhere, at Γ. G₀W₀ puts the band there 0.33 eV below its own top.", "In HSE06, G₀W₀'s two edge states lie 1.75 eV apart. With bare exact exchange in place of HSE06's exchange and correlation they would lie 5.5 eV apart, so screening takes back 3.2 eV. The quasiparticles' weights Z are 0.78 at the top and 0.79 at the bottom.", "Convergence: 27 k-points, with the screening and the empty bands cut off at 100 eV, give an unconverged 2.39 eV. Extrapolating the mesh, from 16 and 27 points, changes that by −0.02 eV. Extrapolating the basis, by runs with harder PAW files and cutoffs of up to 260 eV on a coarser mesh, from r²SCAN, and by a remainder that is fitted to higher cutoffs in small cells, changes it by −0.03 eV. An edge lies between the mesh's points, where the correction is interpolated. The numerical error is about ±0.12 eV, mostly from carrying the basis's effect from the coarser mesh to the edge states.", "Spin–orbit coupling narrows r²SCAN's gap by 0.22 eV."], "on_the_method": {"caveats": ["An edge lies between the mesh's points, where the correction is interpolated. The numerical error is about ±0.12 eV, mostly from carrying the basis's effect from the coarser mesh to the edge states."], "uncertainty_of_the_calculation": {"band gap": "0.12 eV"}}}, "run_times": {"this_calculation": ["G₀W₀@HSE06 quasiparticle energies with their ground state, 2 runs (9 atoms, 973 bands, 100 eV screening cutoff): 34 s (16 k-points) and 37 s (3×3×3 k-mesh) on 16 vCPUs.", "G₀W₀@r²SCAN quasiparticle energies with their ground state, 3 runs (9 atoms, 1 k-point): from 24 s (973 bands, 100 eV screening cutoff) to 81 s (1,987 bands, 165 eV screening cutoff) on 4 vCPUs (Intel Xeon), summing to 2.5 min.", "G₀W₀@r²SCAN quasiparticle energies with their ground state (9 atoms, 1 k-point, 3,863 bands, 260 eV screening cutoff): 50 s on 16 vCPUs (AMD EPYC).", "r²SCAN+rVV10 single point with band energies (9 atoms, 3×3×3 k-mesh, bands at 4 k-points): 7 s on 4 vCPUs (Intel Xeon).", "r²SCAN single point, 2 runs (9 atoms): 7 s (3×3×3 k-mesh) and 9 s (5×5×5 k-mesh) on 4 vCPUs (Intel Xeon).", "r²SCAN single point with band energies, 3 runs (9 atoms, 3×3×3 k-mesh): from 9 s (bands at 15 k-points) to 11 s (bands at 22 k-points) on 4 vCPUs (Intel Xeon), summing to 30 s.", "r²SCAN+SOC single point with band energies (9 atoms, 3×3×3 k-mesh, with a search for the band edges over many further k-points): 29 s on 16 vCPUs (Intel Xeon).", "Together these used 54 vCPU-minutes."]}}